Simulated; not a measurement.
{"series": "Capture at the levels of S_O–K_i in α-quartz SiO₂", "what_changes": "the charge", "about": "These values are gathered from the members' own records, and the series may have further members that aren't given here. A pair of members is compared in the methods that have both. The methods disagree on it if two put it in opposite orders, each by more than any stated margin, and it's otherwise too close to tell if one is within that margin. Signs are counted likewise. A percentage is null where the mean size is within the margin. Agreement between methods doesn't show that they're right.", "quantities": [{"quantity": "the level above the valence band, in eV", "methods_and_checks": ["DFT, in supercells of 120 to 224 sites, with the screened hybrid HSE06, r²SCAN with 1/ε∞ of exact exchange (DD-r²SCAN), the middle-range hybrid HISS and plain r²SCAN. Each has its own band edges and its own curves, along the line between the two charges' minima. A small v is a vacancy. HSE06's levels passed their lab check, missing 55 measured ones, mostly in Si, Ge and GaN, by 0.13 eV on average (10% of the gap), while HISS's and r²SCAN's failed it. HSE06's differences within a host missed by 0.14 eV, nearly their own mean size, its only three in oxides were about 0.4 eV too shallow, and no gate oxide or silicon nitride was checked."], "members": [{"member": "(+2/+1)", "note": "Its own record has further notes. It's outside the gap in r²SCAN. The search for starts, in HSE06 or r²SCAN, met a state well under its own lowest S_O–K_i(+2), at this charge or another, in which the host had rearranged further or another defect had formed. That state wasn't taken as a start.", "HSE06": 0.57, "DD-r²SCAN": 2.19, "r²SCAN": -0.18}, {"member": "(+1/0)", "note": "0 is never the stable charge. Its own record has further notes.", "HSE06": 7.11, "DD-r²SCAN": 8.77, "HISS": 7.9, "r²SCAN": 6.15}, {"member": "(0/-1)", "note": "0 is never the stable charge. Its own record has further notes. In S_O–K_i(-1), S has left its site.", "HSE06": 5.41, "DD-r²SCAN": 7.36, "HISS": 6.26, "r²SCAN": 4.68}]}, {"quantity": "the mean of the two charges' relaxation energies, in eV", "methods_and_checks": ["DFT, in supercells of 120 to 224 sites, with the screened hybrid HSE06, r²SCAN with 1/ε∞ of exact exchange (DD-r²SCAN), the middle-range hybrid HISS and plain r²SCAN. Each has its own band edges and its own curves, along the line between the two charges' minima. A small v is a vacancy. These missed their lab check: 20 in HSE06, mostly in GaN, were too large by 0.17 eV on average (53% of their mean), as an offset and not a factor, though changes within a host were good to 28%."], "members": [{"member": "(+2/+1)", "note": "Its own record has further notes. In r²SCAN the relaxation energy of S_O–K_i(+2) is from a calculated point that the curves leave out, where the carrier has partly spread.", "HSE06": 1.24, "DD-r²SCAN": 1.3, "HISS": 1.3}, {"member": "(+1/0)", "note": "0 is never the stable charge. Its own record has further notes. HSE06's, DD-r²SCAN's, HISS's and r²SCAN's rest on an extended curve."}, {"member": "(0/-1)", "note": "0 is never the stable charge. Its own record has further notes. In S_O–K_i(-1), S has left its site.", "HSE06": 2.25, "DD-r²SCAN": 2.51, "HISS": 2.49, "r²SCAN": 2.12}]}, {"quantity": "the classical barrier to capturing an electron, in eV, where the level is in the gap and the curves give one under 2.5", "methods_and_checks": ["DFT, in supercells of 120 to 224 sites, with the screened hybrid HSE06, r²SCAN with 1/ε∞ of exact exchange (DD-r²SCAN), the middle-range hybrid HISS and plain r²SCAN. Each has its own band edges and its own curves, along the line between the two charges' minima. A small v is a vacancy. These missed their lab check: half of 16 in HSE06 were 0.12 to 2.3 eV where the measured activation energy is under 0.09, so a high one doesn't show that the real capture is slow."], "members": [{"member": "(+2/+1)", "note": "Its own record has further notes. HSE06's is over 2.5."}, {"member": "(+1/0)", "note": "0 is never the stable charge. Its own record has further notes. HSE06's, HISS's and r²SCAN's rest on an extended curve."}, {"member": "(0/-1)", "note": "0 is never the stable charge. Its own record has further notes. In S_O–K_i(-1), S has left its site.", "HSE06": 0.02, "HISS": 0.04, "r²SCAN": 0.01}]}, {"quantity": "the classical barrier to capturing a hole, in eV, where the level is in the gap and the curves give one under 2.5", "methods_and_checks": ["DFT, in supercells of 120 to 224 sites, with the screened hybrid HSE06, r²SCAN with 1/ε∞ of exact exchange (DD-r²SCAN), the middle-range hybrid HISS and plain r²SCAN. Each has its own band edges and its own curves, along the line between the two charges' minima. A small v is a vacancy. These missed their lab check: half of 16 in HSE06 were 0.12 to 2.3 eV where the measured activation energy is under 0.09, so a high one doesn't show that the real capture is slow."], "members": [{"member": "(+2/+1)", "note": "Its own record has further notes.", "HSE06": 0.09, "HISS": 0.0}, {"member": "(+1/0)", "note": "0 is never the stable charge. Its own record has further notes."}, {"member": "(0/-1)", "note": "0 is never the stable charge. Its own record has further notes. In S_O–K_i(-1), S has left its site. HSE06's is not found, as too few points count. In HSE06 the carrier moves to other atoms on the way to the valence band, and the curves follow it."}]}]}